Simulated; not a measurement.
{"series": "on amorphous SiO₂ with 4.1 OH per nm²: SiH₂L₂ binds at O–H and loses L as HL", "what_changes": "the ligand L", "about": "These values are gathered from the members' own records, and the series may have further members that aren't given here. A pair of members is compared in the methods that have both. The methods disagree on it if two put it in opposite orders, each by more than any stated margin, and it's otherwise too close to tell if one is within that margin. Signs are counted likewise. A percentage is null where the mean size is within the margin. Agreement between methods doesn't show that they're right.", "quantities": [{"quantity": "the barrier from the lowest earlier minimum on the surface to the saddle, in eV", "methods_and_checks": [{"for": ["I", "NHtBu"], "about": "Plane-wave PAW DFT on slabs in the DFT code, with no zero-point terms. A learned potential proposed the structures, r²SCAN+rVV10 converged them, and any other method is a single point on those. This sort of step missed our check against measurements. Against 4 measured apparent activation energies, of silanes with silica's OH and of water with Al–CH₃, with zero-point terms added, r²SCAN+rVV10 was off by 0.27 eV on average (31% of their mean size), and too low in 2. On the same structures the error was 0.26 eV (30%) in HSE06-D3(BJ), 0.28 eV (33%) in rev-vdW-DF2, 0.48 eV (56%) in RPBE. Of 5 differences over 0.3 eV between those cases, r²SCAN+rVV10 had the right sign in 3, and was off by 0.45 eV (55%) on average. One reference was measured in supercritical CO₂, and one is our slope through two measured rates. No barrier of a metal precursor, or on a nitride, was checked. As a rough test of energies, one molecule's ligand exchanges in r²SCAN+rVV10 released this share of a whole cycle's measured heat, which includes the film's condensation: 72% for Al₂O₃. RPBE has no dispersion term, so can put a state that dispersion binds, as it does a large adsorbed molecule, far too high. The methods' agreement is therefore also counted without it. A value “on a cluster” is a hybrid's on the slab, corrected to the named method on a cluster that is cut from it, and so isn't independent of that hybrid's."}, {"for": ["NEt₂"], "about": "Plane-wave PAW DFT on slabs in the DFT code, with no zero-point terms. A learned potential proposed the structures, r²SCAN+rVV10 converged them, and any other method is a single point on those. This sort of step missed our check against measurements. Against 4 measured apparent activation energies, of silanes with silica's OH and of water with Al–CH₃, with zero-point terms added, r²SCAN+rVV10 was off by 0.27 eV on average (31% of their mean size), and too low in 2. On the same structures the error was 0.26 eV (30%) in HSE06-D3(BJ), 0.28 eV (33%) in rev-vdW-DF2, 0.48 eV (56%) in RPBE. Of 5 differences over 0.3 eV between those cases, r²SCAN+rVV10 had the right sign in 3, and was off by 0.45 eV (55%) on average. One reference was measured in supercritical CO₂, and one is our slope through two measured rates. No barrier of a metal precursor, or on a nitride, was checked. As a rough test of energies, one molecule's ligand exchanges in r²SCAN+rVV10 released this share of a whole cycle's measured heat, which includes the film's condensation: 72% for Al₂O₃. RPBE has no dispersion term, so can put a state that dispersion binds, as it does a large adsorbed molecule, far too high. The methods' agreement is therefore also counted without it."}], "members": [{"member": "I", "note": "It lies at whichever site of one amorphous patch its own search chose, so a difference from another member can be that of their sites.", "r²SCAN+rVV10": 0.87, "CCSD(T) on a cluster": 1.05, "HSE06-D3(BJ)": 1.05, "rev-vdW-DF2": 0.93, "RPBE": 0.78, "ωB97M-V": 0.98}, {"member": "NEt₂", "note": "Its own record lists a doubt. It lies at whichever site of one amorphous patch its own search chose, so a difference from another member can be that of their sites.", "r²SCAN+rVV10": 0.17, "HSE06-D3(BJ)": 0.27, "rev-vdW-DF2": 0.19, "RPBE": 0.3, "ωB97M-V": 0.22}, {"member": "NHtBu", "note": "It lies at whichever site of one amorphous patch its own search chose, so a difference from another member can be that of their sites.", "r²SCAN+rVV10": 0.38, "CCSD(T) on a cluster": 0.45, "HSE06-D3(BJ)": 0.44, "rev-vdW-DF2": 0.3, "RPBE": 0.33, "ωB97M-V": 0.44}], "agreement": {"margin": 0.03, "all methods but CCSD(T) on a cluster and RPBE": {"on_each_member's_sign": {"agree": 3, "disagree": 0}, "on_each_pair's_order": {"agree": 3, "disagree": 0}}, "all methods": {"on_each_member's_sign": {"agree": 3, "disagree": 0}, "on_each_pair's_order": {"agree": 2, "disagree": 0, "too_close_to_tell": 1}}, "HSE06-D3(BJ) against r²SCAN+rVV10": {"on_each_member's_sign": {"agree": 3, "disagree": 0}, "on_each_pair's_order": {"agree": 3, "disagree": 0}, "mean_difference": 0.113, "mean_absolute_difference_as_percent_of_the_mean_size": 23.9, "mean_absolute_difference_in_changes_between_members_as_percent_of_their_mean_size": 17.1}, "rev-vdW-DF2 against r²SCAN+rVV10": {"on_each_member's_sign": {"agree": 3, "disagree": 0}, "on_each_pair's_order": {"agree": 3, "disagree": 0}, "mean_difference": 0.0, "mean_absolute_difference_as_percent_of_the_mean_size": 11.3, "mean_absolute_difference_in_changes_between_members_as_percent_of_their_mean_size": 20.0}, "ωB97M-V against r²SCAN+rVV10": {"on_each_member's_sign": {"agree": 3, "disagree": 0}, "on_each_pair's_order": {"agree": 3, "disagree": 0}, "mean_difference": 0.0733, "mean_absolute_difference_as_percent_of_the_mean_size": 15.5, "mean_absolute_difference_in_changes_between_members_as_percent_of_their_mean_size": 8.6}, "RPBE against r²SCAN+rVV10": {"on_each_member's_sign": {"agree": 3, "disagree": 0}, "on_each_pair's_order": {"agree": 2, "disagree": 0, "too_close_to_tell": 1}, "mean_difference": -0.00333, "mean_absolute_difference_as_percent_of_the_mean_size": 19.0, "mean_absolute_difference_in_changes_between_members_as_percent_of_their_mean_size": 31.4}, "CCSD(T) on a cluster against r²SCAN+rVV10": {"on_each_member's_sign": {"agree": 2, "disagree": 0}, "on_each_pair's_order": {"agree": 1, "disagree": 0}, "mean_difference": 0.125, "mean_absolute_difference_as_percent_of_the_mean_size": 20.0, "mean_absolute_difference_in_changes_between_members_as_percent_of_their_mean_size": 22.4}}}, {"quantity": "the largest rise on the whole way from the reactants to the products, any desorption included, in eV", "methods_and_checks": [{"for": ["I", "NHtBu"], "about": "Plane-wave PAW DFT on slabs in the DFT code, with no zero-point terms. A learned potential proposed the structures, r²SCAN+rVV10 converged them, and any other method is a single point on those. This sort of step missed our check against measurements. Against 4 measured apparent activation energies, of silanes with silica's OH and of water with Al–CH₃, with zero-point terms added, r²SCAN+rVV10 was off by 0.27 eV on average (31% of their mean size), and too low in 2. On the same structures the error was 0.26 eV (30%) in HSE06-D3(BJ), 0.28 eV (33%) in rev-vdW-DF2, 0.48 eV (56%) in RPBE. Of 5 differences over 0.3 eV between those cases, r²SCAN+rVV10 had the right sign in 3, and was off by 0.45 eV (55%) on average. One reference was measured in supercritical CO₂, and one is our slope through two measured rates. No barrier of a metal precursor, or on a nitride, was checked. As a rough test of energies, one molecule's ligand exchanges in r²SCAN+rVV10 released this share of a whole cycle's measured heat, which includes the film's condensation: 72% for Al₂O₃. RPBE has no dispersion term, so can put a state that dispersion binds, as it does a large adsorbed molecule, far too high. The methods' agreement is therefore also counted without it. A value “on a cluster” is a hybrid's on the slab, corrected to the named method on a cluster that is cut from it, and so isn't independent of that hybrid's."}, {"for": ["NEt₂"], "about": "Plane-wave PAW DFT on slabs in the DFT code, with no zero-point terms. A learned potential proposed the structures, r²SCAN+rVV10 converged them, and any other method is a single point on those. This sort of step missed our check against measurements. Against 4 measured apparent activation energies, of silanes with silica's OH and of water with Al–CH₃, with zero-point terms added, r²SCAN+rVV10 was off by 0.27 eV on average (31% of their mean size), and too low in 2. On the same structures the error was 0.26 eV (30%) in HSE06-D3(BJ), 0.28 eV (33%) in rev-vdW-DF2, 0.48 eV (56%) in RPBE. Of 5 differences over 0.3 eV between those cases, r²SCAN+rVV10 had the right sign in 3, and was off by 0.45 eV (55%) on average. One reference was measured in supercritical CO₂, and one is our slope through two measured rates. No barrier of a metal precursor, or on a nitride, was checked. As a rough test of energies, one molecule's ligand exchanges in r²SCAN+rVV10 released this share of a whole cycle's measured heat, which includes the film's condensation: 72% for Al₂O₃. RPBE has no dispersion term, so can put a state that dispersion binds, as it does a large adsorbed molecule, far too high. The methods' agreement is therefore also counted without it."}], "members": [{"member": "I", "note": "It lies at whichever site of one amorphous patch its own search chose, so a difference from another member can be that of their sites.", "r²SCAN+rVV10": 0.87, "CCSD(T) on a cluster": 1.05, "HSE06-D3(BJ)": 1.05, "rev-vdW-DF2": 0.93, "RPBE": 0.98, "ωB97M-V": 0.98}, {"member": "NEt₂", "note": "Its own record lists a doubt. It lies at whichever site of one amorphous patch its own search chose, so a difference from another member can be that of their sites.", "r²SCAN+rVV10": 0.17, "HSE06-D3(BJ)": 0.27, "rev-vdW-DF2": 0.19, "RPBE": 0.51, "ωB97M-V": 0.22}, {"member": "NHtBu", "note": "It lies at whichever site of one amorphous patch its own search chose, so a difference from another member can be that of their sites.", "r²SCAN+rVV10": 0.54, "CCSD(T) on a cluster": 0.58, "HSE06-D3(BJ)": 0.59, "rev-vdW-DF2": 0.48, "RPBE": 0.33, "ωB97M-V": 0.61}], "agreement": {"margin": 0.03, "all methods but CCSD(T) on a cluster and RPBE": {"on_each_member's_sign": {"agree": 3, "disagree": 0}, "on_each_pair's_order": {"agree": 3, "disagree": 0}}, "all methods": {"on_each_member's_sign": {"agree": 3, "disagree": 0}, "on_each_pair's_order": {"agree": 2, "disagree": 1}}, "HSE06-D3(BJ) against r²SCAN+rVV10": {"on_each_member's_sign": {"agree": 3, "disagree": 0}, "on_each_pair's_order": {"agree": 3, "disagree": 0}, "mean_difference": 0.11, "mean_absolute_difference_as_percent_of_the_mean_size": 20.9, "mean_absolute_difference_in_changes_between_members_as_percent_of_their_mean_size": 18.6}, "rev-vdW-DF2 against r²SCAN+rVV10": {"on_each_member's_sign": {"agree": 3, "disagree": 0}, "on_each_pair's_order": {"agree": 3, "disagree": 0}, "mean_difference": 0.00667, "mean_absolute_difference_as_percent_of_the_mean_size": 8.9, "mean_absolute_difference_in_changes_between_members_as_percent_of_their_mean_size": 17.1}, "ωB97M-V against r²SCAN+rVV10": {"on_each_member's_sign": {"agree": 3, "disagree": 0}, "on_each_pair's_order": {"agree": 3, "disagree": 0}, "mean_difference": 0.0767, "mean_absolute_difference_as_percent_of_the_mean_size": 14.6, "mean_absolute_difference_in_changes_between_members_as_percent_of_their_mean_size": 8.6}, "RPBE against r²SCAN+rVV10": {"on_each_member's_sign": {"agree": 3, "disagree": 0}, "on_each_pair's_order": {"agree": 2, "disagree": 1}, "mean_difference": 0.08, "mean_absolute_difference_as_percent_of_the_mean_size": 41.8, "mean_absolute_difference_in_changes_between_members_as_percent_of_their_mean_size": 78.6}, "CCSD(T) on a cluster against r²SCAN+rVV10": {"on_each_member's_sign": {"agree": 2, "disagree": 0}, "on_each_pair's_order": {"agree": 1, "disagree": 0}, "mean_difference": 0.11, "mean_absolute_difference_as_percent_of_the_mean_size": 15.6, "mean_absolute_difference_in_changes_between_members_as_percent_of_their_mean_size": 42.4}}}, {"quantity": "the saddle's energy from the gas, in eV", "methods_and_checks": [{"for": ["I", "NHtBu"], "about": "Plane-wave PAW DFT on slabs in the DFT code, with no zero-point terms. A learned potential proposed the structures, r²SCAN+rVV10 converged them, and any other method is a single point on those. This sort of step missed our check against measurements. Against 4 measured apparent activation energies, of silanes with silica's OH and of water with Al–CH₃, with zero-point terms added, r²SCAN+rVV10 was off by 0.27 eV on average (31% of their mean size), and too low in 2. On the same structures the error was 0.26 eV (30%) in HSE06-D3(BJ), 0.28 eV (33%) in rev-vdW-DF2, 0.48 eV (56%) in RPBE. Of 5 differences over 0.3 eV between those cases, r²SCAN+rVV10 had the right sign in 3, and was off by 0.45 eV (55%) on average. One reference was measured in supercritical CO₂, and one is our slope through two measured rates. No barrier of a metal precursor, or on a nitride, was checked. As a rough test of energies, one molecule's ligand exchanges in r²SCAN+rVV10 released this share of a whole cycle's measured heat, which includes the film's condensation: 72% for Al₂O₃. RPBE has no dispersion term, so can put a state that dispersion binds, as it does a large adsorbed molecule, far too high. The methods' agreement is therefore also counted without it. A value “on a cluster” is a hybrid's on the slab, corrected to the named method on a cluster that is cut from it, and so isn't independent of that hybrid's."}, {"for": ["NEt₂"], "about": "Plane-wave PAW DFT on slabs in the DFT code, with no zero-point terms. A learned potential proposed the structures, r²SCAN+rVV10 converged them, and any other method is a single point on those. This sort of step missed our check against measurements. Against 4 measured apparent activation energies, of silanes with silica's OH and of water with Al–CH₃, with zero-point terms added, r²SCAN+rVV10 was off by 0.27 eV on average (31% of their mean size), and too low in 2. On the same structures the error was 0.26 eV (30%) in HSE06-D3(BJ), 0.28 eV (33%) in rev-vdW-DF2, 0.48 eV (56%) in RPBE. Of 5 differences over 0.3 eV between those cases, r²SCAN+rVV10 had the right sign in 3, and was off by 0.45 eV (55%) on average. One reference was measured in supercritical CO₂, and one is our slope through two measured rates. No barrier of a metal precursor, or on a nitride, was checked. As a rough test of energies, one molecule's ligand exchanges in r²SCAN+rVV10 released this share of a whole cycle's measured heat, which includes the film's condensation: 72% for Al₂O₃. RPBE has no dispersion term, so can put a state that dispersion binds, as it does a large adsorbed molecule, far too high. The methods' agreement is therefore also counted without it."}], "members": [{"member": "I", "note": "It lies at whichever site of one amorphous patch its own search chose, so a difference from another member can be that of their sites.", "r²SCAN+rVV10": 0.17, "CCSD(T) on a cluster": 0.32, "HSE06-D3(BJ)": 0.09, "rev-vdW-DF2": 0.25, "RPBE": 0.98, "ωB97M-V": 0.23}, {"member": "NEt₂", "note": "Its own record lists a doubt. It lies at whichever site of one amorphous patch its own search chose, so a difference from another member can be that of their sites.", "r²SCAN+rVV10": -1.02, "HSE06-D3(BJ)": -1.0, "rev-vdW-DF2": -0.93, "RPBE": 0.51, "ωB97M-V": -0.97}, {"member": "NHtBu", "note": "It lies at whichever site of one amorphous patch its own search chose, so a difference from another member can be that of their sites.", "r²SCAN+rVV10": -0.85, "CCSD(T) on a cluster": -0.82, "HSE06-D3(BJ)": -0.93, "rev-vdW-DF2": -0.86, "RPBE": 0.19, "ωB97M-V": -0.82}], "agreement": {"margin": 0.03, "all methods but CCSD(T) on a cluster and RPBE": {"on_each_member's_sign": {"agree": 3, "disagree": 0}, "on_each_pair's_order": {"agree": 3, "disagree": 0}}, "all methods": {"on_each_member's_sign": {"agree": 1, "disagree": 2}, "on_each_pair's_order": {"agree": 2, "disagree": 1}}, "HSE06-D3(BJ) against r²SCAN+rVV10": {"on_each_member's_sign": {"agree": 3, "disagree": 0}, "on_each_pair's_order": {"agree": 3, "disagree": 0}, "mean_difference": -0.0467, "mean_absolute_difference_as_percent_of_the_mean_size": 8.8, "mean_absolute_difference_in_changes_between_members_as_percent_of_their_mean_size": 8.4}, "rev-vdW-DF2 against r²SCAN+rVV10": {"on_each_member's_sign": {"agree": 3, "disagree": 0}, "on_each_pair's_order": {"agree": 3, "disagree": 0}, "mean_difference": 0.0533, "mean_absolute_difference_as_percent_of_the_mean_size": 8.8, "mean_absolute_difference_in_changes_between_members_as_percent_of_their_mean_size": 8.4}, "ωB97M-V against r²SCAN+rVV10": {"on_each_member's_sign": {"agree": 3, "disagree": 0}, "on_each_pair's_order": {"agree": 3, "disagree": 0}, "mean_difference": 0.0467, "mean_absolute_difference_as_percent_of_the_mean_size": 6.9, "mean_absolute_difference_in_changes_between_members_as_percent_of_their_mean_size": 2.5}, "RPBE against r²SCAN+rVV10": {"on_each_member's_sign": {"agree": 1, "disagree": 2}, "on_each_pair's_order": {"agree": 2, "disagree": 1}, "mean_difference": 1.13, "mean_absolute_difference_as_percent_of_the_mean_size": 165.7, "mean_absolute_difference_in_changes_between_members_as_percent_of_their_mean_size": 60.5}, "CCSD(T) on a cluster against r²SCAN+rVV10": {"on_each_member's_sign": {"agree": 2, "disagree": 0}, "on_each_pair's_order": {"agree": 1, "disagree": 0}, "mean_difference": 0.09, "mean_absolute_difference_as_percent_of_the_mean_size": 17.6, "mean_absolute_difference_in_changes_between_members_as_percent_of_their_mean_size": 11.8}}}, {"quantity": "the adsorption energy, in eV", "methods_and_checks": [{"for": ["I", "NHtBu"], "about": "Plane-wave PAW DFT on slabs in the DFT code, with no zero-point terms. A learned potential proposed the structures, r²SCAN+rVV10 converged them, and any other method is a single point on those. This sort of step missed our check against measurements. Against 4 measured apparent activation energies, of silanes with silica's OH and of water with Al–CH₃, with zero-point terms added, r²SCAN+rVV10 was off by 0.27 eV on average (31% of their mean size), and too low in 2. On the same structures the error was 0.26 eV (30%) in HSE06-D3(BJ), 0.28 eV (33%) in rev-vdW-DF2, 0.48 eV (56%) in RPBE. Of 5 differences over 0.3 eV between those cases, r²SCAN+rVV10 had the right sign in 3, and was off by 0.45 eV (55%) on average. One reference was measured in supercritical CO₂, and one is our slope through two measured rates. No barrier of a metal precursor, or on a nitride, was checked. As a rough test of energies, one molecule's ligand exchanges in r²SCAN+rVV10 released this share of a whole cycle's measured heat, which includes the film's condensation: 72% for Al₂O₃. RPBE has no dispersion term, so can put a state that dispersion binds, as it does a large adsorbed molecule, far too high. The methods' agreement is therefore also counted without it. A value “on a cluster” is a hybrid's on the slab, corrected to the named method on a cluster that is cut from it, and so isn't independent of that hybrid's."}, {"for": ["NEt₂"], "about": "Plane-wave PAW DFT on slabs in the DFT code, with no zero-point terms. A learned potential proposed the structures, r²SCAN+rVV10 converged them, and any other method is a single point on those. This sort of step missed our check against measurements. Against 4 measured apparent activation energies, of silanes with silica's OH and of water with Al–CH₃, with zero-point terms added, r²SCAN+rVV10 was off by 0.27 eV on average (31% of their mean size), and too low in 2. On the same structures the error was 0.26 eV (30%) in HSE06-D3(BJ), 0.28 eV (33%) in rev-vdW-DF2, 0.48 eV (56%) in RPBE. Of 5 differences over 0.3 eV between those cases, r²SCAN+rVV10 had the right sign in 3, and was off by 0.45 eV (55%) on average. One reference was measured in supercritical CO₂, and one is our slope through two measured rates. No barrier of a metal precursor, or on a nitride, was checked. As a rough test of energies, one molecule's ligand exchanges in r²SCAN+rVV10 released this share of a whole cycle's measured heat, which includes the film's condensation: 72% for Al₂O₃. RPBE has no dispersion term, so can put a state that dispersion binds, as it does a large adsorbed molecule, far too high. The methods' agreement is therefore also counted without it."}], "members": [{"member": "I", "note": "It lies at whichever site of one amorphous patch its own search chose, so a difference from another member can be that of their sites.", "r²SCAN+rVV10": -0.7, "CCSD(T) on a cluster": -0.73, "HSE06-D3(BJ)": -0.96, "rev-vdW-DF2": -0.68, "RPBE": 0.2, "ωB97M-V": -0.75}, {"member": "NEt₂", "note": "Its own record lists a doubt. It lies at whichever site of one amorphous patch its own search chose, so a difference from another member can be that of their sites.", "r²SCAN+rVV10": -1.19, "HSE06-D3(BJ)": -1.27, "rev-vdW-DF2": -1.13, "RPBE": 0.21, "ωB97M-V": -1.19}, {"member": "NHtBu", "note": "It lies at whichever site of one amorphous patch its own search chose, so a difference from another member can be that of their sites.", "r²SCAN+rVV10": -1.23, "CCSD(T) on a cluster": -1.27, "HSE06-D3(BJ)": -1.38, "rev-vdW-DF2": -1.16, "RPBE": 0.27, "ωB97M-V": -1.26}], "agreement": {"margin": 0.03, "all methods but CCSD(T) on a cluster and RPBE": {"on_each_member's_sign": {"agree": 3, "disagree": 0}, "on_each_pair's_order": {"agree": 2, "disagree": 0, "too_close_to_tell": 1}}, "all methods": {"on_each_member's_sign": {"agree": 0, "disagree": 3}, "on_each_pair's_order": {"agree": 0, "disagree": 2, "too_close_to_tell": 1}}, "HSE06-D3(BJ) against r²SCAN+rVV10": {"on_each_member's_sign": {"agree": 3, "disagree": 0}, "on_each_pair's_order": {"agree": 3, "disagree": 0}, "mean_difference": -0.163, "mean_absolute_difference_as_percent_of_the_mean_size": 15.7, "mean_absolute_difference_in_changes_between_members_as_percent_of_their_mean_size": 34.0}, "rev-vdW-DF2 against r²SCAN+rVV10": {"on_each_member's_sign": {"agree": 3, "disagree": 0}, "on_each_pair's_order": {"agree": 2, "disagree": 0, "too_close_to_tell": 1}, "mean_difference": 0.05, "mean_absolute_difference_as_percent_of_the_mean_size": 4.8, "mean_absolute_difference_in_changes_between_members_as_percent_of_their_mean_size": 9.4}, "ωB97M-V against r²SCAN+rVV10": {"on_each_member's_sign": {"agree": 3, "disagree": 0}, "on_each_pair's_order": {"agree": 3, "disagree": 0}, "mean_difference": -0.0267, "mean_absolute_difference_as_percent_of_the_mean_size": 2.6, "mean_absolute_difference_in_changes_between_members_as_percent_of_their_mean_size": 9.4}, "RPBE against r²SCAN+rVV10": {"on_each_member's_sign": {"agree": 0, "disagree": 3}, "on_each_pair's_order": {"agree": 0, "disagree": 2, "too_close_to_tell": 1}, "mean_difference": 1.27, "mean_absolute_difference_as_percent_of_the_mean_size": 121.8, "mean_absolute_difference_in_changes_between_members_as_percent_of_their_mean_size": 113.2}, "CCSD(T) on a cluster against r²SCAN+rVV10": {"on_each_member's_sign": {"agree": 2, "disagree": 0}, "on_each_pair's_order": {"agree": 1, "disagree": 0}, "mean_difference": -0.035, "mean_absolute_difference_as_percent_of_the_mean_size": 3.6, "mean_absolute_difference_in_changes_between_members_as_percent_of_their_mean_size": 1.9}}}, {"quantity": "the reaction energy, in eV", "methods_and_checks": [{"for": ["I", "NHtBu"], "about": "Plane-wave PAW DFT on slabs in the DFT code, with no zero-point terms. A learned potential proposed the structures, r²SCAN+rVV10 converged them, and any other method is a single point on those. This sort of step missed our check against measurements. Against 4 measured apparent activation energies, of silanes with silica's OH and of water with Al–CH₃, with zero-point terms added, r²SCAN+rVV10 was off by 0.27 eV on average (31% of their mean size), and too low in 2. On the same structures the error was 0.26 eV (30%) in HSE06-D3(BJ), 0.28 eV (33%) in rev-vdW-DF2, 0.48 eV (56%) in RPBE. Of 5 differences over 0.3 eV between those cases, r²SCAN+rVV10 had the right sign in 3, and was off by 0.45 eV (55%) on average. One reference was measured in supercritical CO₂, and one is our slope through two measured rates. No barrier of a metal precursor, or on a nitride, was checked. As a rough test of energies, one molecule's ligand exchanges in r²SCAN+rVV10 released this share of a whole cycle's measured heat, which includes the film's condensation: 72% for Al₂O₃. RPBE has no dispersion term, so can put a state that dispersion binds, as it does a large adsorbed molecule, far too high. The methods' agreement is therefore also counted without it. A value “on a cluster” is a hybrid's on the slab, corrected to the named method on a cluster that is cut from it, and so isn't independent of that hybrid's."}, {"for": ["NEt₂"], "about": "Plane-wave PAW DFT on slabs in the DFT code, with no zero-point terms. A learned potential proposed the structures, r²SCAN+rVV10 converged them, and any other method is a single point on those. This sort of step missed our check against measurements. Against 4 measured apparent activation energies, of silanes with silica's OH and of water with Al–CH₃, with zero-point terms added, r²SCAN+rVV10 was off by 0.27 eV on average (31% of their mean size), and too low in 2. On the same structures the error was 0.26 eV (30%) in HSE06-D3(BJ), 0.28 eV (33%) in rev-vdW-DF2, 0.48 eV (56%) in RPBE. Of 5 differences over 0.3 eV between those cases, r²SCAN+rVV10 had the right sign in 3, and was off by 0.45 eV (55%) on average. One reference was measured in supercritical CO₂, and one is our slope through two measured rates. No barrier of a metal precursor, or on a nitride, was checked. As a rough test of energies, one molecule's ligand exchanges in r²SCAN+rVV10 released this share of a whole cycle's measured heat, which includes the film's condensation: 72% for Al₂O₃. RPBE has no dispersion term, so can put a state that dispersion binds, as it does a large adsorbed molecule, far too high. The methods' agreement is therefore also counted without it."}], "members": [{"member": "I", "note": "It lies at whichever site of one amorphous patch its own search chose, so a difference from another member can be that of their sites.", "r²SCAN+rVV10": -0.6, "HSE06-D3(BJ)": -0.69, "rev-vdW-DF2": -0.58, "RPBE": -0.03, "ωB97M-V": -0.68}, {"member": "NEt₂", "note": "Its own record lists a doubt. It lies at whichever site of one amorphous patch its own search chose, so a difference from another member can be that of their sites.", "r²SCAN+rVV10": -1.38, "HSE06-D3(BJ)": -1.4, "rev-vdW-DF2": -1.3, "RPBE": -0.69, "ωB97M-V": -1.33}, {"member": "NHtBu", "note": "It lies at whichever site of one amorphous patch its own search chose, so a difference from another member can be that of their sites.", "r²SCAN+rVV10": -1.37, "HSE06-D3(BJ)": -1.42, "rev-vdW-DF2": -1.32, "RPBE": -0.79, "ωB97M-V": -1.33}], "agreement": {"margin": 0.03, "all methods but RPBE": {"on_each_member's_sign": {"agree": 3, "disagree": 0}, "on_each_pair's_order": {"agree": 2, "disagree": 0, "too_close_to_tell": 1}}, "all methods": {"on_each_member's_sign": {"agree": 2, "disagree": 0, "too_close_to_tell": 1}, "on_each_pair's_order": {"agree": 2, "disagree": 0, "too_close_to_tell": 1}}, "HSE06-D3(BJ) against r²SCAN+rVV10": {"on_each_member's_sign": {"agree": 3, "disagree": 0}, "on_each_pair's_order": {"agree": 2, "disagree": 0, "too_close_to_tell": 1}, "mean_difference": -0.0533, "mean_absolute_difference_as_percent_of_the_mean_size": 4.8, "mean_absolute_difference_in_changes_between_members_as_percent_of_their_mean_size": 9.0}, "rev-vdW-DF2 against r²SCAN+rVV10": {"on_each_member's_sign": {"agree": 3, "disagree": 0}, "on_each_pair's_order": {"agree": 2, "disagree": 0, "too_close_to_tell": 1}, "mean_difference": 0.05, "mean_absolute_difference_as_percent_of_the_mean_size": 4.5, "mean_absolute_difference_in_changes_between_members_as_percent_of_their_mean_size": 7.7}, "ωB97M-V against r²SCAN+rVV10": {"on_each_member's_sign": {"agree": 3, "disagree": 0}, "on_each_pair's_order": {"agree": 2, "disagree": 0, "too_close_to_tell": 1}, "mean_difference": 0.00333, "mean_absolute_difference_as_percent_of_the_mean_size": 5.1, "mean_absolute_difference_in_changes_between_members_as_percent_of_their_mean_size": 16.7}, "RPBE against r²SCAN+rVV10": {"on_each_member's_sign": {"agree": 2, "disagree": 0, "too_close_to_tell": 1}, "on_each_pair's_order": {"agree": 2, "disagree": 0, "too_close_to_tell": 1}, "mean_difference": 0.613, "mean_absolute_difference_as_percent_of_the_mean_size": 54.9, "mean_absolute_difference_in_changes_between_members_as_percent_of_their_mean_size": 15.4}}}]}